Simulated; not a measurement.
{"formula": "TiV14W", "space_group": "Cmmm", "property": "plasma frequency and Fermi velocity", "method": {"name": "r²SCAN", "program": "The DFT code and BoltzTraP2 26.3.1", "known_error": "In our tests on 28 metals, its plasma frequencies missed the measured ones by 13% in the median and were mostly too high, most of all in the magnets Fe and FeSn, at 1.7 and 2.6 times the measured."}, "notes": ["BoltzTraP2 interpolated the bands from 8041 irreducible k-points. The sums over the Fermi surface are at 300 K, without spin–orbit coupling. The plasma frequency is Drude's, unscreened. All electrons are taken to have one mean free path λ, which isn't calculated. Correlations that make electrons heavier are left out.", "These are the figures of the magnetic order that is given, and can change much with that order.", "The remaining notes are on the crystal's structure and ground state.", "r²SCAN can give a metal moments that are too large, or that the real one lacks, and can choose the wrong order."], "caution": "The crystal's structure or ground state is in some doubt; see the notes after the results.", "values": {"plasma_frequency_eV": 5.09, "rms_fermi_velocity_1e5_m_per_s": 3.15, "resistivity_times_mean_free_path_1e-16_ohm_m2": 6.71, "lowest_plasma_frequency_eV": 4.25, "highest_plasma_frequency_eV": 6.13, "resistivity_times_mean_free_path_along_best_axis_1e-16_ohm_m2": 4.58, "resistivity_times_mean_free_path_along_worst_axis_1e-16_ohm_m2": 9.72, "spin_polarisation_of_current_percent": 6}, "structure": {"cell": {"a": 6.03, "b": 8.594, "c": 8.465}, "sites": [["Ti", "2a", 0, 0, 0], ["V", "2c", 0.5, 0, 0.5], ["V", "2d", 0, 0, 0.5], ["V", "4e", 0.25, 0.25, 0], ["V", "4f", 0.25, 0.25, 0.5], ["V", "8n", 0, 0.2457, 0.2552], ["V", "8o", 0.2552, 0, 0.2603], ["W", "2b", 0.5, 0, 0]], "relaxed_in": "r²SCAN", "starting_structure": "a calculated one from the Alexandria database"}, "ground_state": {"method": "r²SCAN", "program": "dft", "energy_above_hull_meV_per_atom": 27, "magnetic_order": "ferrimagnetic", "kind_of_order_is_decided_in_this_method": false}, "notes_on_the_results": {"notes": ["The plasma frequency is 6.13 eV along a, 4.70 along b and 4.25 along c, with a root mean square of 5.09.", "The resistivity times λ is 4.58 × 10⁻¹⁶ Ω m² along a, 7.96 along b and 9.72 along c, with a harmonic mean of 6.71.", "The mean plasma frequency is 3.71 eV for the majority spin and 3.49 eV for the minority spin, which add in squares. In these sums the two spins have 0.71 and 0.66 states per eV and atom, with root-mean-square velocities of 3.18 and 3.12 × 10⁵ m/s. With one relaxation time, the current's spin polarisation is 6%, in favour of the majority spin.", "The remaining notes are on the crystal's structure and ground state.", "The magnetic order is undecided, since the lowest states are too close to rank with confidence."]}, "run_times": {"this_property": ["r²SCAN single point with band energies, 38 runs (16 atoms, 968 k-points, spin-polarised): from 73 s (bands at 413 k-points) to 3.1 min (bands at 320 k-points) on 16 vCPUs (AMD EPYC), summing to 67 min.", "BoltzTraP2, band interpolation and Boltzmann transport, 5 runs (16 atoms): from 8 s (35 bands, 80 irreducible k-points) to 75 s (36 bands, 2,886 irreducible k-points) on 4 vCPUs (AMD EPYC), summing to 2.0 min.", "BoltzTraP2, band interpolation and Boltzmann transport (16 atoms, 37 bands, 8,041 irreducible k-points): 5.6 min on 32 vCPUs (AMD EPYC).", "Together these used 21 vCPU-hours."]}}